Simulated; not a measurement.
{"formula": "Ca2Pt2Sn", "space_group": "Immm", "property": "optical response and colour of a metal", "method": {"name": "r²SCAN", "program": "dft", "known_error": "In our tests on 21 metals, its reflectance near 633 nm missed the measured one by 4 percentage points in the median, but by 19 to 28 in copper, TiN and AuAl₂, and in an earlier test by 38 in VN."}, "notes": ["The spectrum is that of independent particles, without local fields or spin–orbit coupling. The free electrons' damping isn't calculated, but taken as 0.1 eV. The transitions between bands are smeared by 0.1 eV, and their lifetimes, which would smooth peaks and dips, are left out.", "A reflectance is a flat surface's at normal incidence, and the colour is that of its mirror reflection in daylight. They and ε are means over polarisations. The film is free-standing and has that mean ε, and the sunlight is AM1.5G. The sphere is far smaller than the wavelength, and a value for a range is a mean over photon energy.", "The lowest plasmon is taken as the first energy at which ε₁ rises through zero with an ε₂ under 2, or under 5 if that zero is sharp. The strongest peak of energy loss can lie far higher. Over 8 eV ε₁ often grazes zero, so the plasmon can be many eV wide, and another zero could have counted. Its energy hasn't been tested against measurement."], "caution": "The crystal's structure or ground state is in some doubt; see the notes after the results.", "values": {"unscreened_plasma_energy_of_free_electrons_eV": 4.58, "least_unscreened_plasma_energy_over_polarisations_eV": 2.55, "polarisation_of_plasmon_and_onset": "along a", "lowest_plasmon_eV": 11.53, "interband_onset_eV": null, "reflectance_percent": {"450 nm": 40, "550 nm": 46, "633 nm": 51, "650 nm": 53}, "permittivity_at_633_nm": {"ε1": -1.2, "ε2": 8.2}, "interband_ε2": {"0.5 eV": 27, "0.75 eV": 22, "1 eV": 27, "1.25 eV": 23, "1.5 eV": 13, "2 eV": 8.0, "3 eV": 10, "5 eV": 6.9}, "plasmonic_quality_−ε1/ε2_at_633_nm": 0.14, "colour_CIELAB": {"L*": 74, "a*": 1, "b*": 6, "C*": 6}, "sunlight_absorbed_by_an_opaque_piece_percent": 43, "daylight_through_a_10_nm_film_percent": 44, "width_of_hyperbolic_range_eV": 0.1, "absorption_of_a_small_sphere_in_water_um2_per_um3": {"400 to 700 nm": 24, "700 to 1350 nm": 6.6}, "mean_interband_ε2_from_800_to_2500_nm": 23}, "structure": {"cell": {"a": 4.445, "b": 5.743, "c": 8.848}, "sites": [["Ca", "4i", 0, 0, 0.301], ["Pt", "4g", 0, 0.2665, 0], ["Sn", "2b", 0, 0.5, 0.5]], "relaxed_in": "r²SCAN", "starting_structure": "a calculated one from the Alexandria database"}, "ground_state": {"method": "r²SCAN", "program": "dft", "energy_above_hull_meV_per_atom": 29, "magnetic_order": "none"}, "notes_on_the_results": {"notes": ["The free electrons' plasma energy is 4.58 eV (7.0 along a, 2.7 along b and 2.6 along c). The plasmon is given for light polarised along a, where the crystal conducts best. That polarisation's ε₁ first rises through zero at 3.47 eV, but with an ε₂ of 4.1 that is too damped to count as a plasmon. With such a loss a zero counts only if its width is under a fifth of its energy, and this one's width is 1.18 eV. The lowest zero that is sharp, or has little loss, is the plasmon at 11.53 eV.", "Up to 8 eV, the mean ε₂ of the transitions between bands has local peaks of 11 at 2.8 eV and 8.5 at 4.5 eV. For light polarised along a, the ε₂ of the transitions between bands is already over 1 at 0.3 eV, the lowest energy that is looked at, so no onset is given. A clear window, in which it stays under 1 just above the plasmon, is looked for only where the plasmon lies under 5 eV.", "At 633 nm, by axis, ε is −11 + 5.7i along a, 8.4 + 15i along b and −0.60 + 4.1i along c. Depending on the polarisation, it reflects 78% along a, 43% along b and 32% along c, a contrast of 47 points by the unrounded values.", "The absorption of a small sphere of it in water has no strong, clear peak between 0.5 and 5 eV, but rises to 69 μm² per μm³ by 5 eV. The sphere's plasmon needs ε₁ near −3.5 and a small ε₂.", "From 2.38 eV to 2.48 eV the crystal is hyperbolic: ε₁ is negative for one polarisation and positive for another, and in both larger in size than ε₂. The loss matters least at 2.44 eV, where ε is −4.8 + 4.2i along a, 5.1 + 19i along b and 4.5 + 4.1i along c. Its lower end is set by the positive ε₁, and just beyond it ε is 3.9 + 4.0i along c. Its upper end is set by the negative ε₁, and just beyond it ε is −4.2 + 4.3i along a.", "The remaining notes are on the crystal's structure and ground state.", "The crystal lies 29 meV per atom above another structure of this formula, one built by analogy with a form of Ca₂Pt₂Ge, in space group C2/c."]}, "run_times": {"this_property": ["r²SCAN single point with independent-particle optics (5 atoms, 576 k-points, 288-point k-mesh for the optics, 89 bands, k·p interpolation between the k-points): 99 s on 4 vCPUs (Intel Xeon)."]}}